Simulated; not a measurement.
{"formula": "Ag2Ga2TeSe3", "space_group": "C2", "property": "electronic permittivity and Born charges", "method": {"name": "HSE06 perturbation theory, with the ions held, on the structure from r²SCAN+rVV10", "program": "dft", "known_error": "In our tests of HSE06 on 19 crystals without moments, the electronic permittivity was typically 2% from the measured one, and at worst 35% too low."}, "notes": ["Those differ slightly, which adds to the error of any difference between the runs, and can by itself fail a check.", "The structure's stability wasn't tested in HSE06.", "The values leave out spin–orbit coupling.", "The remaining notes are on the crystal's structure and ground state.", "r²SCAN+rVV10 puts Cu's and Ag's filled d levels too high, so such a compound's gap is typically 0.6 to 1.1 eV too narrow, and can close."], "caution": "Some of these results are doubtful; see the notes after them.", "structure": {"cell": {"a": 12.629, "b": 6.01, "c": 6.144, "beta": 117.71}, "sites": [["Ag", "4c", 0.1343, 0, 0.8754], ["Ga", "4c", 0.1276, 0.4748, 0.3867], ["Te", "2a", 0, 0.7146, 0], ["Se", "2b", 0, 0.2561, 0.5], ["Se", "4c", 0.251, 0.2306, 0.286]], "relaxed_in": "r²SCAN+rVV10", "starting_structure": "a calculated one from the Materials Project"}, "values": {"electronic_permittivity": null, "refractive_index": null, "principal_refractive_indices": null, "birefringence": null, "reflectance_below_the_gap": null, "electronic_polarisability_Å3_per_formula_unit": null, "electronic_permittivity_tensor": null, "born_charges_e": null}, "ground_state": {"method": "r²SCAN+rVV10", "program": "dft", "energy_above_hull_meV_per_atom": 12, "magnetic_order": "none"}, "notes_on_the_results": {"notes": ["The numbers that follow are only as calculated, and are too unsure to count as results. The response to a field didn't converge with the k-points of our usual mesh, and a run on a finer one gave no result.", "Electronic permittivity ε∞, with the ions held: 7.06 along b, and from 6.88 to 7.21 in the plane of a and c, with a mean of 7.05. Well below the gap and above the vibrations, the mean gives a refractive index of 2.655, and the birefringence is 0.062.", "Born charges in e, as means over directions: Ag +1.16 (principal values +0.97, +1.20 and +1.33), Ga +2.71, Te −1.55 (principal values −2.22, −1.34 and −1.09), Se1 −2.07 (principal values −2.86, −1.80 and −1.55), Se2 −2.06 (principal values −2.86, −1.91 and −1.40).", "Where the gap without exact exchange is narrow or closed, as it is here, HSE06's electronic permittivity can be far off."]}, "run_times": {"this_property": ["HSE06 single point (8 atoms, 36 k-points): 25 s on 16 vCPUs (AMD EPYC).", "HSE06 DFPT permittivity and Born charges with their ground state (8 atoms, 36 k-points): 19 min on 16 vCPUs (AMD EPYC).", "r²SCAN DFPT permittivity and Born charges with their ground state (8 atoms, 36 k-points): 87 s on 16 vCPUs (AMD EPYC).", "r²SCAN DFPT permittivity and Born charges with their ground state (8 atoms, 120 k-points, 7×7×7 k-mesh for the density and further k-points of its own for the field's response): 8.1 min on 4 vCPUs (AMD EPYC).", "HSE06 DFPT permittivity and Born charges with their ground state, unfinished (8 atoms, 180 k-points): 10 h on 32 vCPUs (AMD EPYC).", "Together these used 326 vCPU-hours."]}}